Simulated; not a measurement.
{"material": "amorphous Ag₁₅Se₆₀Te₂₅", "nominal_atomic_percent": {"Ag": 15.0, "Se": 60.0, "Te": 25.0}, "how_its_cells_were_made": "The learned potential PET-MAD-S 1.6 cooled 6 melts of about 100 atoms (starting temperature 700 to 900 K) at 5.8 to 6.9 K/ps, under 1 GPa and with its pressure corrected to DFT's, to 45% of their starting temperature, and then to 300 K in a few ps. VASP, in r²SCAN+rVV10 without spin, then relaxed each glass's atoms and volume at 0 K. The melts were cooled under a load, which was chosen to bring six trial glasses near their measured densities. So fast a quench leaves more disorder than a real glass has, and the composition may really crystallise or unmix.", "cell": "Number 5 of 6. One cell's values scatter about the glass's.", "atoms_in_the_cell": {"Ag": 14, "Se": 58, "Te": 24}, "structure": {"method": "A learned potential's quench, last relaxed in r²SCAN+rVV10 by our DFT code.", "cubic_cell_side_angstrom": 13.957, "positions_angstrom": {"Ag": [[7.52, 0.1, 8.5], [13.37, 0.44, 9.25], [9.59, 0.66, 6.46], [8.11, 6.71, 9.22], [11.85, 4.92, 1.95], [5.23, 9.58, 11.21], [4.13, 8.87, 3.02], [10.82, 1.4, 2.52], [8.21, 11.15, 9.7], [7.88, 3.18, 10.45], [0.32, 5.41, 9.56], [1.66, 11.68, 11.58], [7.36, 6.41, 6.02], [3.71, 6.5, 13.13]], "Se": [[3.82, 3.21, 3.64], [1.62, 6.47, 7.58], [12.91, 11.04, 4.53], [11.83, 2.56, 8.48], [7.84, 8.72, 2.67], [10.62, 10.5, 13.0], [6.1, 5.4, 10.26], [12.85, 2.63, 1.31], [4.77, 12.16, 0.56], [6.22, 2.72, 1.16], [7.81, 13.74, 3.1], [8.37, 11.07, 12.48], [9.43, 9.61, 6.27], [3.86, 9.57, 7.51], [0.16, 6.14, 4.02], [10.7, 11.4, 3.93], [9.89, 13.03, 8.75], [11.6, 3.86, 12.28], [12.35, 4.83, 4.85], [4.84, 12.96, 2.79], [13.75, 1.37, 11.79], [3.4, 6.55, 10.16], [5.15, 7.7, 5.35], [11.44, 7.12, 8.32], [6.09, 12.77, 6.54], [4.95, 8.07, 9.0], [1.8, 2.82, 8.66], [1.51, 8.04, 10.48], [13.2, 11.78, 10.28], [5.58, 11.84, 9.91], [9.66, 5.63, 7.34], [13.32, 12.88, 1.58], [6.79, 3.95, 6.67], [9.37, 7.38, 11.55], [6.19, 5.83, 12.58], [2.77, 11.28, 8.83], [4.91, 9.8, 0.64], [11.84, 0.92, 4.96], [3.72, 6.53, 1.88], [0.6, 7.63, 5.85], [8.19, 12.68, 5.21], [11.74, 8.62, 6.62], [7.99, 9.13, 8.02], [0.71, 2.58, 2.75], [9.55, 1.81, 13.93], [2.14, 10.21, 4.18], [9.51, 3.4, 3.93], [13.41, 7.18, 12.56], [5.83, 1.68, 9.66], [5.19, 4.97, 2.8], [4.89, 0.62, 5.58], [9.11, 5.24, 2.49], [7.45, 0.81, 0.35], [11.89, 4.37, 9.99], [1.7, 4.11, 11.53], [2.89, 1.17, 0.2], [2.05, 0.46, 8.61], [3.83, 3.54, 7.71]], "Te": [[0.36, 10.83, 0.34], [13.36, 12.72, 6.6], [9.04, 3.01, 7.86], [13.95, 8.81, 2.21], [1.14, 5.49, 13.57], [9.37, 7.33, 4.23], [2.75, 9.26, 12.5], [10.8, 12.72, 1.59], [0.39, 10.49, 8.11], [2.41, 0.38, 11.75], [12.05, 13.43, 12.31], [4.38, 3.15, 13.36], [9.04, 4.16, 12.73], [11.95, 7.39, 0.75], [2.77, 4.57, 5.59], [6.36, 9.74, 4.5], [9.72, 0.33, 11.01], [13.77, 2.56, 5.23], [11.04, 9.23, 10.8], [7.29, 8.65, 12.81], [7.28, 2.28, 4.56], [5.53, 13.85, 11.45], [2.31, 12.51, 3.17], [2.32, 13.78, 5.86]]}}, "density": {"method": "The volume that VASP's r²SCAN+rVV10 gave after the learned potential's quench.", "known_error": "It was about 4% under the measured density in 32 chalcogenide glasses and films.", "g_per_cm3": 5.59}, "thermal_conductivity": {"method": "Calculated by the harmonic theory of Allen and Feldman, in r²SCAN+rVV10 without spin, by our plane-wave PAW DFT code. That relaxed the cell's atoms again at its volume, to 0.003 eV/Å, and found its force constants by perturbation theory, at 420 eV and Γ. They were interpolated to 4×4×4 wavevectors. The long-ranged forces of the Born charges are left out in this cell, where the filled and empty levels at that k-point, which may be a defect's, lie within 0.5 eV, and the levels there are smeared by 0.05 eV. A mode's diffusivity sums its couplings to the others by the heat flux, and we gave that sum's delta function a Gaussian's standard deviation of 0.33 meV, which is four spacings of the lower half of the modes. The modes have Bose–Einstein statistics, and the structure is frozen at every temperature. Anharmonicity, the long free paths of sound waves, any electrons' heat and a film's interfaces are left out.", "known_error": "It usually reads low, and it failed its check on changes. For about 35 chalcogenide glasses and films at room temperature, it gave a median of about 0.75 of the measured value, and 0.6 to 1.15 for eight in ten. Most bulk selenides read about 0.7, as did Ge₂Sb₂Te₅, the best-measured film, while one laboratory's films and two Te-rich glasses mostly read high. It followed the changes among bulk Ge–Ga–Se glasses, but among like tellurides it did worse than assuming none. Other temperatures are unchecked, and many such glasses soften or crystallise below 600 K.", "at_300_k_w_per_m_k": 0.163, "along_x_y_and_z_at_300_k_w_per_m_k": [0.167, 0.156, 0.167], "by_temperature_w_per_m_k": {"100 K": 0.153, "150 K": 0.159, "200 K": 0.161, "250 K": 0.163, "300 K": 0.163, "400 K": 0.164, "500 K": 0.164, "600 K": 0.164}}, "run_times": ["r²SCAN+rVV10 relaxation, perturbation theory and Allen–Feldman sums in our DFT code (96 atoms): 3,334 s on 16 vCPUs (AMD EPYC)."]}